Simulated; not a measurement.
{"formula": "C9H20Br4ClN", "space_group": "I-4", "property": "spin–orbit splittings at the band edges", "method": {"name": "r²SCAN with spin–orbit coupling", "program": "dft", "known_error": "In our tests on 11 semiconductors with no atom heavier than tellurium, r²SCAN's split-off energies were typically 5% under the measured ones (in Carrier and Wei, arXiv:cond-mat/0403409), while its gaps are usually too narrow, and its spin splittings have had only one test against measurement (Sakano et al., arXiv:1205.3005)."}, "notes": ["The bands, and so the gap, were made self-consistent with spin–orbit coupling, with no atom moved.", "Coordinates of k are in the reciprocal axes of the conventional cell.", "The remaining notes are on the crystal's structure and ground state.", "In a crystal of molecules, the gap in r²SCAN+rVV10 was typically 35 to 45% narrower than by G₀W₀ in our tests."], "values": {"r²SCAN_gap_without_the_coupling_eV": 3.07, "r²SCAN_gap_with_the_coupling_eV": 3.06, "valence_top_at": "near k = (0.04, 0.04, 1)", "conduction_bottom_at": "Γ", "valence_spin_splitting_meV": 9, "valence_spin_splitting_coefficient_α_eV_Å": 0.1, "conduction_spin_splitting_meV": 0, "conduction_spin_splitting_coefficient_α_eV_Å": "under 0.05"}, "structure": {"cell": {"a": 7.938, "c": 12.092}, "sites": [["C", "2a", 0, 0, 0], ["C", "8g", 0.0189, 0.2258, 0.6504], ["C", "8g", 0.1111, 0.1121, 0.5703], ["H", "8g", 0.0297, 0.8008, 0.3864], ["H", "8g", 0.0575, 0.6792, 0.6088], ["H", "8g", 0.0595, 0.8436, 0.7088], ["H", "8g", 0.115, 0.2915, 0.6984], ["H", "8g", 0.183, 0.1878, 0.5122], ["N", "2b", 0, 0, 0.5], ["Br", "8g", 0.0127, 0.7991, 0.0947], ["Cl", "2c", 0, 0.5, 0.25]], "relaxed_in": "r²SCAN+rVV10", "starting_structure": "a measured one from the Crystallography Open Database"}, "ground_state": {"method": "r²SCAN+rVV10", "program": "dft", "energy_above_hull_meV_per_atom": 121, "magnetic_order": "none"}, "notes_on_the_results": {"notes": ["Without the coupling, neither edge is a threefold level that lies clear of the other bands, so no split-off energy is given.", "Spins at the valence edge: the band's two branches lie 9.0 meV apart. The edge lies 0.047 Å⁻¹ from the zone-boundary point k = (0, 0, 1), where time reversal makes them meet, and 2.0 meV higher than the band there. Near that point they part by 2αk, with a linear coefficient α of 0.10 eV Å across [0 0 1] and next to nothing along it. The two branches carry next to no spin.", "Spins at the conduction edge: the band's two branches lie within 1 meV of each other. Near Γ they have no splitting that is linear in k, or one with a coefficient under 0.05 eV Å."]}, "run_times": {"this_property": ["r²SCAN single point (35 atoms, 3×3×3 k-mesh): 5 s on 4 vCPUs (AMD EPYC).", "r²SCAN single point (35 atoms, 5×5×5 k-mesh): 7 s on 16 vCPUs (AMD EPYC).", "r²SCAN single point with band energies, 2 runs (35 atoms, 3×3×3 k-mesh): 7 s (bands at 35 k-points) and 9 s (bands at 21 k-points) on 16 vCPUs.", "r²SCAN+SOC single point with band energies (35 atoms, 3×3×3 k-mesh, with a search for the band edges over many further k-points): 28 s on 16 vCPUs (AMD EPYC).", "Together these used 14 vCPU-minutes."]}}